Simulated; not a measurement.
{"formula": "Ta4FeP", "space_group": "P4/mcc", "property": "surface energy and work function", "of": {"face": "(1 0 0)", "terminations": ["P, with Ta at 1.02 Å beneath it as cut", "Ta, with Ta at 1.07 Å and Fe at 2.05 Å beneath it as cut"]}, "method": {"name": "r²SCAN on a slab", "program": "dft", "known_error": "In our r²SCAN tests on four faces of Fe and Ni, work functions were 0.25 to 1.0 eV too low, and Fe's mean surface energy matched measurement; other magnets' are untested."}, "notes": ["The slab was started in the crystal's magnetic order, and no other was tried at the face.", "The surface stress is rough: in our test on one face of a metal, it went from 0.8 to 1.9 N/m with the mesh and the thickness.", "The moments are sizes, for each element's outermost atoms, however deep those lie. Each is within a sphere whose radius is about 0.4 of its atom's shortest bond, so a change in that bond at the face changes the value by that alone.", "The cut breaks 32.8 Ta–Ta (2.83 to 3.30 Å) and 26.3 Ta–P (2.64 Å) bonds per nm², for the two new faces together.", "The slab's two sides differ, so its energy and stress are their means, and any pair of numbers is in the order of the terminations.", "The slab is bare and stoichiometric. A learned potential (PET-OMat) chose its cut and starting positions, from which r²SCAN relaxed it, with its middle held. A reconstruction may have been missed, and no other thickness was tried.", "The values leave out spin–orbit coupling.", "The remaining notes are on the crystal's structure and ground state.", "A real form can lie above another if it is made at high pressure or temperature. DFT can also misrank two forms, as r²SCAN puts rutile above anatase, and hcp Co above bcc.", "r²SCAN puts the magnetic metals Cr, Fe and Co too low in energy beside many of their compounds, so one that has been made can seem unstable, most of all where that element is among its competing phases.", "r²SCAN can give a metal moments that are too large, or that the real one lacks, and can choose the wrong order."], "caution": "Some of these results are doubtful; see the notes after them.", "structure": {"cell": {"a": 6.153, "c": 4.949}, "sites": [["Ta", "8m", 0.159, 0.3335, 0], ["Fe", "2a", 0, 0, 0.25], ["P", "2c", 0.5, 0.5, 0.25]], "relaxed_in": "r²SCAN", "starting_structure": "a calculated one from the Materials Project", "slab": {"atoms": 48, "thickness_A": 12.3, "surface_cell": {"a": 4.95, "b": 12.31, "gamma": 90.0}}}, "values": {"mean_surface_energy_J_per_m2": 2.56, "work_function_eV": [4.42, 4.03], "mean_tensile_surface_stress_averaged_over_directions_N_per_m": -0.4, "outer_atoms_move_out_from_slab_middle_A": [{"P": -0.12}, {"Ta": -0.28}], "moment_within_spheres_of_topmost_atoms_μB": [{"Fe": 1.22}, {"Fe": 0.23}], "their_moment_within_spheres_in_the_crystal_μB": [{"Fe": 1.39}, {"Fe": 1.39}]}, "ground_state": {"method": "r²SCAN", "program": "dft", "energy_above_hull_meV_per_atom": 148, "magnetic_order": "antiferromagnetic", "kind_of_order_is_decided_in_this_method": false}, "notes_on_the_results": {"notes": ["Another cut of this face, which the learned potential puts about as low or lower, wasn't calculated to the end or failed a check.", "The remaining notes are on the crystal's structure and ground state.", "The crystal lies 148 meV per atom above another structure of this formula, one from our own calculations in space group P4/nbm.", "The magnetic order is undecided, since the lowest states are too close to rank with confidence."]}, "run_times": {"this_property": ["The learned potential PET-OMat, first guess at the structure, which DFT may not use (24 atoms): 8 s on 4 vCPUs (AMD EPYC).", "The learned potential PET-OMat, screening and relaxations of candidate slabs, 4 runs: from 10 s (at most 115 atoms) to 1.9 min (at most 96 atoms, 8 faces) on 16 vCPUs, summing to 4.0 min.", "r²SCAN relaxation in a fixed cell, 7 runs (spin-polarised, cell with vacuum): from 2.8 min (48 atoms, 24 k-points, 7 steps) to 14 min (72 atoms, 25 k-points, 7 steps) on 16 vCPUs (AMD EPYC), summing to 39 min.", "r²SCAN single point, 9 runs: from 44 s (24 atoms, 686 k-points, spin-polarised) to 11 min (72 atoms, 49 k-points, spin-polarised, cell with vacuum) on 16 vCPUs (AMD EPYC), summing to 32 min.", "Together these used 20 vCPU-hours.", "These runs were for 6 cuts of its faces together."]}}